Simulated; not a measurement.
{"formula": "NbCoNiGa", "space_group": "F-43m", "property": "altermagnetism and spin splitting", "method": {"name": "r²SCAN", "program": "dft", "known_error": "Its classing of a given order agreed with a second analysis for all 137 antiferromagnets in our tests, so it is as sure as the calculated order and structure."}, "notes": ["In the calculated order, spins are opposed in half of the Co–Co pairs at 4.21 Å and in all at 5.95 Å. The real crystal's pattern can be another.", "The remaining notes are on the crystal's structure and ground state.", "r²SCAN puts the magnetic metals Cr, Fe and Co too low in energy beside many of their compounds, so one that has been made can seem unstable, most of all where that element is among its competing phases.", "r²SCAN can give a metal moments that are too large, or that the real one lacks, and can choose the wrong order."], "caution": "The crystal's structure or ground state is in some doubt; see the notes after the results.", "structure": {"cell": {"a": 5.949}, "sites": [["Nb", "4a", 0, 0, 0], ["Co", "4c", 0.25, 0.25, 0.25], ["Ni", "4d", 0.75, 0.75, 0.75], ["Ga", "4b", 0.5, 0.5, 0.5]], "relaxed_in": "r²SCAN", "starting_structure": "a calculated one from the Open Quantum Materials Database"}, "values": {"is_altermagnet": false, "largest_spin_moment_within_a_sphere_μB": 1.45}, "ground_state": {"method": "r²SCAN", "program": "dft", "energy_above_hull_meV_per_atom": 63, "magnetic_order": "antiferromagnetic"}, "notes_on_the_results": {"notes": ["It isn't an altermagnet, since a translation takes one spin's atoms to the other's, which makes the two spins' bands the same at every k-point. None of the orders that were searched is one.", "The remaining notes are on the crystal's structure and ground state.", "In its magnetic order, a distortion strains the crystal by up to 0.5% and shifts atoms by up to 0.03 Å, which is averaged out in the structure that is given."]}}